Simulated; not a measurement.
{"material": "amorphous Nb₀.₈Y₀.₂O₂.₃ on Ga₂AsSb", "family": "amorphous insulators on silicon, germanium and other cubic channels", "design": {"channel": "Ga2AsSb", "host": "Nb", "guest": "Y", "share": 0.2, "nitrogen": 0}, "what": "one periodic stack of amorphous Nb₀.₈Y₀.₂O₂.₃ and Ga₂AsSb(001), with two interfaces", "formula": "Ga48Nb32Y8As20O104Sb20", "method": "A stack is periodic, with two abrupt interfaces on Ga₂AsSb(001), and has no native oxide, interlayer, hydrogen or fixed charge. Both of the channel's faces end in Ga. The insulator has just enough extra anions to take the electrons of the faces' cut bonds. The channel is an unstrained, ordered cell of eight atoms, and not a random alloy. The insulator was melted and quenched between the faces by the learned potential PET-MAD, with every mass set to 25 u, under restraints that keep the channel whole, its back bonds free of anions, the anions apart and the film unpolarised. Then r²SCAN relaxed it for up to about eight steps at one k-point, with the channel's inner planes held, and lined up the two sides by the potentials at their atoms. The insulator's edges are medians over 6 cells of the glass alone, which PET-MAD quenched and r²SCAN relaxed. They are from PBE0 with 1/ε∞ of exact exchange, in one snapshot of PET-MAD's zero-point and 300 K vibrations. The channel's edges are HSE06's at r²SCAN's lattice, with the valence edge raised as spin–orbit coupling raises r²SCAN's. The code is our DFT code, but for the channel's lattice and spin–orbit shift and the glass's ε∞, which are VASP's.", "check_against_measurements": {"summary": "This method failed its check, against internal photoemission from one group on 12 channels and photoemission from seven groups on silicon. Between channels, a change in the insulator's conduction edge over the channel's valence edge was 0.68 eV off (root mean square), where 0.5 was allowed and predicting no change gives 0.70. A change of insulator was 0.69 eV off for electrons, against 0.64, and 0.87 for holes, against 0.92. Without silica, both were about twice as far off as predicting no change. Against internal photoemission, the conduction edges of insulators other than silica lay 0.5 eV too low on silicon, on average, and 0.5 eV too high on germanium. Barriers for holes were 0.7 eV too high on average, and Al₂O₃'s and HfO₂'s on silicon 0.9 to 2.3 eV too high. Nine of the alloy channels weren't compared, SiGe among them. The channel's gap, which the barrier for electrons subtracts, is unchecked, as are the density, the permittivity and the bonds.", "properties": {}}, "caveats": ["The potential feels no long-range field, and it sets where the ions near the interface end up, and so the interface's dipole. Melting eight pairs again in r²SCAN moved their mean barriers by up to 0.7 eV, and the standard errors leave that out.", "A stack has a gap if r²SCAN gives it over 0.3 eV at its one k-point. The others are averaged in, and the mean is unsound if they are the majority.", "By our own rule, a cell is partly crystallised if its cations' strongest Bragg peak is over half a perfect crystal's. Glassy ones have 0.15 to 0.4 of it, and some lie between.", "The hybrid's gaps of these glasses can miss those of real films by about 2 eV either way. Silica's is 9.9 eV against a measured 8.9 (Afanas'ev and Stesmans, 2000)."], "this_stack": {"electron_barrier_ev": 0.895, "hole_barrier_ev": 4.003, "r2scan_gap_at_one_k_point_ev": 1.129}, "mean_of_all_stacks": {"electron_barrier_ev": 1.167, "hole_barrier_ev": 3.73, "percent_with_a_gap": 100.0}, "partly_crystallised": false, "strongest_bragg_peak_of_the_cations": 0.24, "mean_atom_of_the_channel_faces": {"bonds_to_insulator_anions": 2.0, "bonds_to_insulator_cations": 0.125, "bonds_along_the_face": 0.0, "share_with_under_four_bonds": 0.0}, "largest_force_left_ev_angstrom": 0.141, "quench_ps": 13.8, "structure_from_learned_potential": {"lattice_angstrom": [[11.814, 0.0, 0.0], [0.0, 11.814, 0.0], [0.0, 0.0, 36.862]], "sites_fractional": [["Ga", 0.0116, 0.0235, 0.3987], ["Ga", 0.2355, 0.2075, 0.4102], ["Ga", 0.0364, 0.5078, 0.3958], ["Ga", 0.221, 0.7508, 0.3994], ["Ga", 0.553, 0.0154, 0.402], ["Ga", 0.71, 0.2537, 0.4005], ["Ga", 0.5413, 0.5184, 0.4071], ["Ga", 0.7248, 0.7344, 0.3994], ["As", 0.139, 0.3596, 0.3637], ["Sb", 0.3809, 0.1133, 0.3653], ["As", 0.1152, 0.8789, 0.3587], ["Sb", 0.3845, 0.6328, 0.3673], ["As", 0.613, 0.3817, 0.3588], ["Sb", 0.8685, 0.1422, 0.3624], ["As", 0.6285, 0.8721, 0.3586], ["Sb", 0.8777, 0.6222, 0.3604], ["Ga", 0.0127, 0.2529, 0.3214], ["Ga", 0.2419, 0.0009, 0.3216], ["Ga", 0.0068, 0.749, 0.3196], ["Ga", 0.2512, 0.5006, 0.3246], ["Ga", 0.5007, 0.2474, 0.3218], ["Ga", 0.747, 0.0018, 0.3213], ["Ga", 0.5068, 0.7495, 0.3209], ["Ga", 0.7398, 0.4997, 0.3207], ["As", 0.125, 0.125, 0.2804], ["Sb", 0.375, 0.375, 0.2804], ["As", 0.125, 0.625, 0.2804], ["Sb", 0.375, 0.875, 0.2804], ["As", 0.625, 0.125, 0.2804], ["Sb", 0.875, 0.375, 0.2804], ["As", 0.625, 0.625, 0.2804], ["Sb", 0.875, 0.875, 0.2804], ["Ga", 0.0087, 0.0, 0.2404], ["Ga", 0.2413, 0.25, 0.2404], ["Ga", 0.0087, 0.5, 0.2404], ["Ga", 0.2413, 0.75, 0.2404], ["Ga", 0.5087, 0.0, 0.2404], ["Ga", 0.7413, 0.25, 0.2404], ["Ga", 0.5087, 0.5, 0.2404], ["Ga", 0.7413, 0.75, 0.2404], ["As", 0.125, 0.375, 0.2003], ["Sb", 0.375, 0.125, 0.2003], ["As", 0.125, 0.875, 0.2003], ["Sb", 0.375, 0.625, 0.2003], ["As", 0.625, 0.375, 0.2003], ["Sb", 0.875, 0.125, 0.2003], ["As", 0.625, 0.875, 0.2003], ["Sb", 0.875, 0.625, 0.2003], ["Ga", 0.0087, 0.25, 0.1602], ["Ga", 0.2413, 0.0, 0.1602], ["Ga", 0.0087, 0.75, 0.1602], ["Ga", 0.2413, 0.5, 0.1602], ["Ga", 0.5087, 0.25, 0.1602], ["Ga", 0.7413, 0.0, 0.1602], ["Ga", 0.5087, 0.75, 0.1602], ["Ga", 0.7413, 0.5, 0.1602], ["As", 0.125, 0.125, 0.1202], ["Sb", 0.375, 0.375, 0.1202], ["As", 0.125, 0.625, 0.1202], ["Sb", 0.375, 0.875, 0.1202], ["As", 0.625, 0.125, 0.1202], ["Sb", 0.875, 0.375, 0.1202], ["As", 0.625, 0.625, 0.1202], ["Sb", 0.875, 0.875, 0.1202], ["Ga", 0.0031, 0.002, 0.0791], ["Ga", 0.2422, 0.2495, 0.0807], ["Ga", 0.0002, 0.5082, 0.0799], ["Ga", 0.2439, 0.745, 0.0803], ["Ga", 0.5111, 0.9987, 0.0811], ["Ga", 0.7433, 0.2501, 0.0788], ["Ga", 0.5067, 0.5024, 0.0799], ["Ga", 0.7485, 0.7477, 0.079], ["As", 0.1199, 0.3807, 0.0434], ["Sb", 0.3826, 0.1279, 0.0426], ["As", 0.12, 0.8636, 0.0426], ["Sb", 0.377, 0.6258, 0.0373], ["As", 0.6258, 0.3818, 0.0408], ["Sb", 0.8735, 0.1272, 0.0366], ["As", 0.6339, 0.8795, 0.0418], ["Sb", 0.8821, 0.6324, 0.0334], ["Ga", 0.0344, 0.2387, 0.0032], ["Ga", 0.232, 0.0036, 0.0121], ["Ga", 0.0441, 0.741, 0.9921], ["Ga", 0.2144, 0.5128, 0.0028], ["Ga", 0.524, 0.245, 0.0025], ["Ga", 0.7155, 0.0257, 0.9987], ["Ga", 0.537, 0.7443, 0.0031], ["Ga", 0.7225, 0.5157, 0.9991], ["O", 0.6142, 0.1329, 0.9882], ["O", 0.0679, 0.8695, 0.5846], ["Nb", 0.8211, 0.4832, 0.9119], ["O", 0.5054, 0.9246, 0.4392], ["O", 0.892, 0.1962, 0.6438], ["O", 0.1561, 0.3791, 0.6568], ["Nb", 0.0121, 0.322, 0.6414], ["O", 0.1185, 0.7018, 0.5232], ["O", 0.6483, 0.2297, 0.7179], ["Nb", 0.5527, 0.6518, 0.9264], ["O", 0.2414, 0.2126, 0.9298], ["O", 0.278, 0.9977, 0.4844], ["Nb", 0.3501, 0.4044, 0.4755], ["O", 0.2121, 0.9202, 0.8268], ["O", 0.2301, 0.9638, 0.9633], ["O", 0.5846, 0.3298, 0.8339], ["O", 0.383, 0.3898, 0.5269], ["Y", 0.2165, 0.5509, 0.6455], ["O", 0.9843, 0.7937, 0.9484], ["O", 0.763, 0.3655, 0.4309], ["O", 0.6241, 0.4648, 0.6745], ["Nb", 0.5601, 0.0061, 0.8189], ["O", 0.04, 0.2543, 0.953], ["O", 0.7674, 0.8367, 0.4348], ["O", 0.9339, 0.0727, 0.8706], ["Nb", 0.9367, 0.5727, 0.6043], ["O", 0.7925, 0.0201, 0.6923], ["Nb", 0.2482, 0.8079, 0.7043], ["O", 0.2238, 0.2034, 0.8114], ["Y", 0.0852, 0.6127, 0.4702], ["O", 0.8731, 0.6323, 0.8977], ["O", 0.1639, 0.0222, 0.8963], ["O", 0.2094, 0.4635, 0.8908], ["O", 0.7969, 0.4495, 0.9601], ["O", 0.5361, 0.5114, 0.5911], ["Nb", 0.5136, 0.0784, 0.6355], ["Nb", 0.3428, 0.5287, 0.7895], ["O", 0.9163, 0.3988, 0.6698], ["Nb", 0.6573, 0.5, 0.6237], ["Y", 0.7501, 0.2906, 0.6717], ["O", 0.2207, 0.8925, 0.6645], ["O", 0.3597, 0.3507, 0.7802], ["Nb", 0.4333, 0.293, 0.825], ["O", 0.3659, 0.1111, 0.6463], ["O", 0.4438, 0.2965, 0.9629], ["O", 0.0337, 0.0624, 0.7212], ["O", 0.9671, 0.9705, 0.4446], ["O", 0.5084, 0.9291, 0.6093], ["Nb", 0.0289, 0.812, 0.5408], ["Nb", 0.389, 0.4438, 0.5772], ["Y", 0.2654, 0.2247, 0.6797], ["O", 0.7859, 0.4891, 0.4959], ["O", 0.426, 0.9269, 0.785], ["O", 0.3473, 0.0751, 0.7207], ["O", 0.2899, 0.279, 0.4515], ["O", 0.1347, 0.6237, 0.4124], ["O", 0.5659, 0.2589, 0.9027], ["Nb", 0.4325, 0.984, 0.5674], ["Nb", 0.7173, 0.0996, 0.7305], ["O", 0.6169, 0.6202, 0.9798], ["O", 0.4513, 0.0708, 0.9264], ["O", 0.882, 0.8341, 0.5132], ["O", 0.9824, 0.0339, 0.9439], ["O", 0.2598, 0.8534, 0.437], ["O", 0.6766, 0.9079, 0.8107], ["Y", 0.5851, 0.9303, 0.9161], ["Nb", 0.9891, 0.7412, 0.9009], ["O", 0.2136, 0.6636, 0.6939], ["O", 0.9445, 0.6641, 0.566], ["O", 0.439, 0.5403, 0.7454], ["O", 0.41, 0.4866, 0.8302], ["Y", 0.1129, 0.0886, 0.8452], ["O", 0.5904, 0.0314, 0.756], ["O", 0.5863, 0.7533, 0.8928], ["O", 0.083, 0.9389, 0.511], ["O", 0.9824, 0.4415, 0.9137], ["O", 0.6593, 0.5435, 0.9122], ["O", 0.9783, 0.4721, 0.4423], ["O", 0.4048, 0.3437, 0.6954], ["Y", 0.153, 0.9881, 0.6202], ["Y", 0.8379, 0.9715, 0.8314], ["O", 0.9609, 0.8398, 0.865], ["O", 0.0862, 0.2563, 0.8756], ["O", 0.2378, 0.5046, 0.4751], ["Nb", 0.9444, 0.0751, 0.6767], ["O", 0.14, 0.0839, 0.4259], ["O", 0.4692, 0.1504, 0.8094], ["O", 0.4041, 0.7381, 0.4822], ["O", 0.5432, 0.0016, 0.6846], ["O", 0.1368, 0.1227, 0.9993], ["O", 0.065, 0.7959, 0.4571], ["O", 0.7282, 0.3738, 0.6149], ["O", 0.8657, 0.202, 0.7193], ["O", 0.4024, 0.8267, 0.7164], ["Nb", 0.1442, 0.9483, 0.4631], ["O", 0.6219, 0.1838, 0.6439], ["O", 0.8941, 0.6648, 0.4582], ["O", 0.5036, 0.9605, 0.8611], ["O", 0.4698, 0.4562, 0.4473], ["O", 0.6799, 0.1171, 0.8411], ["Nb", 0.1402, 0.0747, 0.9417], ["O", 0.6302, 0.1365, 0.4181], ["Nb", 0.2875, 0.8492, 0.7926], ["O", 0.1563, 0.6391, 0.9746], ["O", 0.2827, 0.5484, 0.5896], ["O", 0.3143, 0.6914, 0.7988], ["Nb", 0.4071, 0.2141, 0.9214], ["O", 0.9878, 0.9588, 0.6499], ["O", 0.0452, 0.6216, 0.6341], ["O", 0.9885, 0.4151, 0.5986], ["Nb", 0.4033, 0.8825, 0.4746], ["O", 0.4845, 0.1235, 0.5819], ["Nb", 0.6793, 0.2525, 0.8708], ["O", 0.0981, 0.1632, 0.652], ["O", 0.3714, 0.2692, 0.8709], ["Nb", 0.1861, 0.3121, 0.7781], ["O", 0.0214, 0.2707, 0.7807], ["O", 0.3913, 0.6071, 0.9225], ["Nb", 0.4604, 0.9796, 0.727], ["Nb", 0.1085, 0.3402, 0.9147], ["O", 0.1902, 0.4776, 0.7872], ["O", 0.7792, 0.6019, 0.6197], ["Nb", 0.9615, 0.1384, 0.7607], ["O", 0.1919, 0.2679, 0.7316], ["Nb", 0.8477, 0.047, 0.9143], ["O", 0.7742, 0.1837, 0.911], ["O", 0.3609, 0.339, 0.6091], ["O", 0.6745, 0.5966, 0.4232], ["O", 0.8062, 0.0892, 0.7746], ["O", 0.4726, 0.935, 0.5205], ["O", 0.9987, 0.038, 0.7988], ["Nb", 0.2352, 0.5739, 0.9241], ["O", 0.2825, 0.9799, 0.5774], ["O", 0.7414, 0.9739, 0.9527], ["Nb", 0.471, 0.4775, 0.6987], ["O", 0.5197, 0.7954, 0.9561], ["O", 0.7564, 0.9475, 0.8861], ["O", 0.2172, 0.4454, 0.9567], ["O", 0.3988, 0.5593, 0.6651], ["O", 0.1914, 0.8548, 0.751], ["Nb", 0.8971, 0.8252, 0.463], ["O", 0.1386, 0.6812, 0.8991], ["O", 0.7829, 0.3797, 0.8751], ["Nb", 0.8127, 0.5033, 0.4505]]}, "structure_after_r2scan": {"lattice_angstrom": [[11.814, 0.0, 0.0], [0.0, 11.814, 0.0], [0.0, 0.0, 36.862]], "sites_fractional": [["Ga", 0.0104, 0.023, 0.3978], ["Ga", 0.2348, 0.2084, 0.4104], ["Ga", 0.0325, 0.5052, 0.3934], ["Ga", 0.2184, 0.7496, 0.3977], ["Ga", 0.5514, 0.0126, 0.4012], ["Ga", 0.7103, 0.2514, 0.3999], ["Ga", 0.5419, 0.5169, 0.4051], ["Ga", 0.7248, 0.7334, 0.3978], ["As", 0.14, 0.358, 0.3634], ["Sb", 0.3798, 0.1125, 0.3658], ["As", 0.1139, 0.8803, 0.3582], ["Sb", 0.3849, 0.6337, 0.3672], ["As", 0.6126, 0.3794, 0.358], ["Sb", 0.8693, 0.1429, 0.3622], ["As", 0.6279, 0.8715, 0.3578], ["Sb", 0.8765, 0.6223, 0.3591], ["Ga", 0.0131, 0.2525, 0.3208], ["Ga", 0.2425, 0.0019, 0.3213], ["Ga", 0.0066, 0.749, 0.319], ["Ga", 0.2519, 0.5011, 0.3244], ["Ga", 0.4988, 0.2454, 0.3214], ["Ga", 0.7474, 0.0025, 0.3211], ["Ga", 0.5064, 0.7489, 0.3202], ["Ga", 0.7385, 0.4982, 0.3201], ["As", 0.125, 0.125, 0.2804], ["Sb", 0.375, 0.375, 0.2804], ["As", 0.125, 0.625, 0.2804], ["Sb", 0.375, 0.875, 0.2804], ["As", 0.625, 0.125, 0.2804], ["Sb", 0.875, 0.375, 0.2804], ["As", 0.625, 0.625, 0.2804], ["Sb", 0.875, 0.875, 0.2804], ["Ga", 0.0087, 0.0, 0.2404], ["Ga", 0.2413, 0.25, 0.2404], ["Ga", 0.0087, 0.5, 0.2404], ["Ga", 0.2413, 0.75, 0.2404], ["Ga", 0.5087, 0.0, 0.2404], ["Ga", 0.7413, 0.25, 0.2404], ["Ga", 0.5087, 0.5, 0.2404], ["Ga", 0.7413, 0.75, 0.2404], ["As", 0.125, 0.375, 0.2003], ["Sb", 0.375, 0.125, 0.2003], ["As", 0.125, 0.875, 0.2003], ["Sb", 0.375, 0.625, 0.2003], ["As", 0.625, 0.375, 0.2003], ["Sb", 0.875, 0.125, 0.2003], ["As", 0.625, 0.875, 0.2003], ["Sb", 0.875, 0.625, 0.2003], ["Ga", 0.0087, 0.25, 0.1602], ["Ga", 0.2413, 0.0, 0.1602], ["Ga", 0.0087, 0.75, 0.1602], ["Ga", 0.2413, 0.5, 0.1602], ["Ga", 0.5087, 0.25, 0.1602], ["Ga", 0.7413, 0.0, 0.1602], ["Ga", 0.5087, 0.75, 0.1602], ["Ga", 0.7413, 0.5, 0.1602], ["As", 0.125, 0.125, 0.1202], ["Sb", 0.375, 0.375, 0.1202], ["As", 0.125, 0.625, 0.1202], ["Sb", 0.375, 0.875, 0.1202], ["As", 0.625, 0.125, 0.1202], ["Sb", 0.875, 0.375, 0.1202], ["As", 0.625, 0.625, 0.1202], ["Sb", 0.875, 0.875, 0.1202], ["Ga", 0.0024, 0.0018, 0.0792], ["Ga", 0.2446, 0.2474, 0.081], ["Ga", 0.0006, 0.5075, 0.0799], ["Ga", 0.2446, 0.7441, 0.08], ["Ga", 0.5109, 0.999, 0.0807], ["Ga", 0.7429, 0.2499, 0.0789], ["Ga", 0.5054, 0.503, 0.0793], ["Ga", 0.7494, 0.7477, 0.0786], ["As", 0.1219, 0.3778, 0.0441], ["Sb", 0.3793, 0.1242, 0.0409], ["As", 0.1175, 0.8618, 0.0423], ["Sb", 0.3757, 0.6257, 0.0355], ["As", 0.624, 0.3797, 0.0402], ["Sb", 0.8723, 0.1256, 0.0362], ["As", 0.6361, 0.8815, 0.0408], ["Sb", 0.8804, 0.6294, 0.0324], ["Ga", 0.0346, 0.2368, 0.0045], ["Ga", 0.2261, 0.0015, 0.0108], ["Ga", 0.0402, 0.7402, 0.9918], ["Ga", 0.2126, 0.5091, 0.0025], ["Ga", 0.5235, 0.241, 0.0023], ["Ga", 0.7175, 0.0255, 0.9963], ["Ga", 0.5378, 0.7455, 0.0032], ["Ga", 0.7194, 0.5139, 0.9983], ["O", 0.6155, 0.1326, 0.9861], ["O", 0.0551, 0.8648, 0.5835], ["Nb", 0.8097, 0.4866, 0.9105], ["O", 0.5039, 0.9214, 0.4387], ["O", 0.8798, 0.2146, 0.6427], ["O", 0.1392, 0.3858, 0.6622], ["Nb", 0.9975, 0.3368, 0.6424], ["O", 0.1071, 0.6959, 0.5211], ["O", 0.6637, 0.2698, 0.7217], ["Nb", 0.5454, 0.6553, 0.9267], ["O", 0.2421, 0.2043, 0.9311], ["O", 0.2707, 0.9967, 0.484], ["Nb", 0.3473, 0.4113, 0.4731], ["O", 0.2179, 0.9283, 0.8214], ["O", 0.2268, 0.9554, 0.9619], ["O", 0.566, 0.328, 0.8315], ["O", 0.3723, 0.4195, 0.5256], ["Y", 0.2192, 0.5474, 0.6397], ["O", 0.9818, 0.7994, 0.9484], ["O", 0.758, 0.3643, 0.4306], ["O", 0.6126, 0.4703, 0.6719], ["Nb", 0.5574, 0.0113, 0.8155], ["O", 0.0323, 0.2781, 0.9564], ["O", 0.7653, 0.8379, 0.4329], ["O", 0.9298, 0.0719, 0.8652], ["Nb", 0.9279, 0.5745, 0.6051], ["O", 0.77, 0.0686, 0.69], ["Nb", 0.2453, 0.8231, 0.6982], ["O", 0.2274, 0.2228, 0.8182], ["Y", 0.0789, 0.6117, 0.4669], ["O", 0.8643, 0.6377, 0.9003], ["O", 0.1653, 0.0119, 0.8932], ["O", 0.2014, 0.4666, 0.8907], ["O", 0.7904, 0.4476, 0.9582], ["O", 0.5303, 0.5404, 0.5891], ["Nb", 0.478, 0.1139, 0.6298], ["Nb", 0.3311, 0.531, 0.7875], ["O", 0.8941, 0.4219, 0.6657], ["Nb", 0.6484, 0.5207, 0.6227], ["Y", 0.7312, 0.3004, 0.6662], ["O", 0.2055, 0.9204, 0.6623], ["O", 0.3392, 0.3515, 0.7772], ["Nb", 0.4138, 0.2891, 0.8232], ["O", 0.3345, 0.1473, 0.6438], ["O", 0.4437, 0.2951, 0.9623], ["O", 0.0237, 0.0505, 0.7177], ["O", 0.9637, 0.9721, 0.4439], ["O", 0.4711, 0.9595, 0.6058], ["Nb", 0.0201, 0.8079, 0.5388], ["Nb", 0.3805, 0.4889, 0.573], ["Y", 0.2363, 0.2261, 0.687], ["O", 0.7869, 0.4888, 0.4945], ["O", 0.4291, 0.9305, 0.7792], ["O", 0.3368, 0.0887, 0.7209], ["O", 0.2873, 0.2807, 0.452], ["O", 0.1281, 0.6248, 0.4093], ["O", 0.5638, 0.2619, 0.9012], ["Nb", 0.4034, 0.0091, 0.5626], ["Nb", 0.7244, 0.1346, 0.7341], ["O", 0.6141, 0.6201, 0.9793], ["O", 0.4521, 0.0699, 0.9246], ["O", 0.8753, 0.831, 0.5121], ["O", 0.9817, 0.0475, 0.9385], ["O", 0.2579, 0.8506, 0.4366], ["O", 0.6751, 0.9182, 0.8036], ["Y", 0.5844, 0.9309, 0.9136], ["Nb", 0.9826, 0.7443, 0.9012], ["O", 0.2158, 0.6815, 0.6838], ["O", 0.9362, 0.6605, 0.5659], ["O", 0.4296, 0.5377, 0.7443], ["O", 0.396, 0.4845, 0.8278], ["Y", 0.107, 0.0914, 0.8449], ["O", 0.59, 0.054, 0.7488], ["O", 0.5759, 0.7538, 0.8916], ["O", 0.0776, 0.9322, 0.5097], ["O", 0.9713, 0.443, 0.9091], ["O", 0.6517, 0.5475, 0.9113], ["O", 0.9746, 0.4713, 0.4401], ["O", 0.3816, 0.3459, 0.6955], ["Y", 0.1267, 0.996, 0.6161], ["Y", 0.8382, 0.9675, 0.8278], ["O", 0.9548, 0.8387, 0.8641], ["O", 0.0828, 0.2447, 0.8809], ["O", 0.2373, 0.5117, 0.4681], ["Nb", 0.9361, 0.0891, 0.676], ["O", 0.1386, 0.083, 0.4251], ["O", 0.4556, 0.1499, 0.8061], ["O", 0.4038, 0.7389, 0.4834], ["O", 0.5143, 0.0263, 0.6765], ["O", 0.1313, 0.1185, 0.9953], ["O", 0.0606, 0.7957, 0.4541], ["O", 0.7183, 0.3959, 0.6104], ["O", 0.8871, 0.2182, 0.7215], ["O", 0.3998, 0.8459, 0.7091], ["Nb", 0.1399, 0.9464, 0.4616], ["O", 0.587, 0.2176, 0.6409], ["O", 0.8902, 0.6658, 0.4559], ["O", 0.5046, 0.9586, 0.8571], ["O", 0.4697, 0.4546, 0.4453], ["O", 0.6689, 0.124, 0.8367], ["Nb", 0.1449, 0.0674, 0.9387], ["O", 0.6306, 0.133, 0.417], ["Nb", 0.2908, 0.853, 0.7879], ["O", 0.1513, 0.6366, 0.9741], ["O", 0.2837, 0.6015, 0.5849], ["O", 0.3115, 0.6935, 0.7955], ["Nb", 0.4054, 0.2132, 0.9214], ["O", 0.9595, 0.9741, 0.6461], ["O", 0.0426, 0.6211, 0.6325], ["O", 0.9888, 0.418, 0.5981], ["Nb", 0.3976, 0.8815, 0.4729], ["O", 0.4538, 0.1527, 0.577], ["Nb", 0.6698, 0.2596, 0.8672], ["O", 0.0789, 0.1718, 0.6543], ["O", 0.3708, 0.2701, 0.8713], ["Nb", 0.1677, 0.318, 0.7838], ["O", 0.0161, 0.2685, 0.7948], ["O", 0.3851, 0.6098, 0.9235], ["Nb", 0.457, 0.9985, 0.7215], ["Nb", 0.0974, 0.3468, 0.9164], ["O", 0.1745, 0.4826, 0.7862], ["O", 0.773, 0.6178, 0.6218], ["Nb", 0.9817, 0.148, 0.7595], ["O", 0.1406, 0.2375, 0.7402], ["Nb", 0.844, 0.0505, 0.9103], ["O", 0.7727, 0.1863, 0.9053], ["O", 0.331, 0.3991, 0.6083], ["O", 0.6735, 0.5963, 0.4216], ["O", 0.8201, 0.1061, 0.7751], ["O", 0.4574, 0.9432, 0.5202], ["O", 0.0095, 0.0345, 0.7937], ["Nb", 0.2285, 0.5766, 0.9242], ["O", 0.2529, 0.0073, 0.5726], ["O", 0.7427, 0.9784, 0.949], ["Nb", 0.4618, 0.4734, 0.6979], ["O", 0.5256, 0.7996, 0.9559], ["O", 0.7517, 0.9513, 0.8815], ["O", 0.2102, 0.4438, 0.9559], ["O", 0.3944, 0.5609, 0.6654], ["O", 0.1936, 0.8546, 0.7467], ["Nb", 0.8929, 0.8259, 0.4614], ["O", 0.1308, 0.6825, 0.8994], ["O", 0.7689, 0.3885, 0.8716], ["Nb", 0.8095, 0.5027, 0.4489]]}, "definitions": "The barrier for holes is the channel's valence edge less the insulator's, and that for electrons is the insulator's conduction edge less the channel's. By our own rule, the glass's valence edge passes over one filled level for every 20 anions, which in oxides usually puts it 0.2 to 0.7 eV under the highest, and with nitrogen can put it further. Its conduction edge passes over up to as many empty levels that are spread over fewer than ten atoms.", "run_times": ["r²SCAN and HSE06 on the channel's crystal in our DFT code (8 atoms): 91 s on 16 vCPUs (AMD EPYC).", "melt, quench and vibrations of the glass with PET-MAD, 6 runs (99 atoms): 2,454 to 2,585 s each on 4 vCPUs (AMD EPYC).", "r²SCAN relaxation of the glass in our DFT code, 6 runs (99 atoms): 217 to 1,347 s each on 16 vCPUs (AMD EPYC, Intel Xeon).", "levels of the glass in our DFT code, once with HSE06 and twice with dielectric-dependent PBE0, 6 runs (99 atoms): 314 to 1,065 s each on 16 vCPUs (AMD EPYC, Intel Xeon).", "melt and quench of the insulator on the channel with PET-MAD, 10 runs (232 atoms): 1,134 to 1,478 s each on 16 vCPUs (AMD EPYC).", "r²SCAN relaxation of the stack in our DFT code, 10 runs (232 atoms): 359 to 1,336 s each on 16 vCPUs (AMD EPYC, Intel Xeon)."]}